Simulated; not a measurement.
{"formula": "HfVMo", "space_group": "Imma", "property": "Bader charges", "method": {"name": "r²SCAN, with Bader's analysis of the density", "program": "our DFT code", "known_error": "In our tests on over 100 crystals, our DFT code's and VASP's mean charges of an element differed by 0.01 e in the median, and by about 0.3 e at most, in perchlorates, where our DFT code's match a calculation with all the electrons."}, "notes": ["A Bader charge is not an oxidation state: in a salt it's usually smaller, and in an alloy it also counts how the atoms share the space.", "Our own script averages the atoms' charges, and gives any maximum of the density on a bond between two like atoms of a non-metal or metalloid to those atoms.", "Electrons between the atoms, as in an electride, count as an atom's unless the density has a maximum there.", "The values leave out spin–orbit coupling."], "structure": {"cell": {"a": 5.204, "b": 5.305, "c": 7.375}, "sites": [["Hf", "4e", 0, 0.25, 0.6252], ["V", "4a", 0, 0, 0], ["Mo", "4c", 0.25, 0.25, 0.25]], "relaxed_in": "r²SCAN", "starting_structure": "a calculated one, made by putting other elements into a structure from the Materials Project or the Crystallography Open Database and relaxing it with the learned potential PET-OMat"}, "values": {"mean_charges_e": {"Hf": 1.2, "V": 0.09, "Mo": -1.3}, "mean_basin_volumes_Å3": {"Hf": 15.5, "V": 14.0, "Mo": 21.4}}, "ground_state": {"method": "r²SCAN", "program": "our DFT code", "energy_above_hull_meV_per_atom": 0, "magnetic_order": "none"}, "run_times": {"this_property": ["Our DFT code, r²SCAN single point with Bader charges (6 atoms, 10×10×10 k-mesh): 35 s on 4 vCPUs (AMD EPYC)."]}}